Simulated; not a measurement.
{"material": "amorphous SiO₂/largely crystalline HfO₂ with an oxide layer of 75% Lu and 25% Pm", "family": "dipole layers between amorphous silica and largely crystalline hafnia", "design": {"dopant": "Pm", "codopant": "Lu", "share": 75}, "added_cations_1e14_per_cm2": {"Lu": 5.44, "Pm": 1.81}, "method": "Learned potentials made this structure. NEP89 quenched the two films, and PET-MAD relaxed them, and then, with every mass set to 25 u, melted the middle of the stack at 5000 K, held it at 3200 K for 4.5 ps, cooled it to 1400 K in 9 ps and then to 100 K, and relaxed it. r²SCAN in our DFT code at 500 eV (PAW, Γ point, dipole correction) then relaxed it for up to 12 steps, towards 0.12 eV/Å. Atoms tagged 0 stayed where the potentials put them, and those tagged 2 moved as one body. The undoped stacks' and crystalline oxides' values were calculated beforehand in our DFT code, with the same PAW files. A threshold shift is the vacuum step of a blank, which is the same stack with a layer of HfO₂, less this stack's. The learned potential is poor for open 4f shells, so it melted La in place of Pm, and only the DFT relaxation tells the two apart. There Pm is trivalent, with its 4f electrons held in the core, so their levels are left out of the gap.", "check_against_measurements": "This method missed its check: for six elements, differences between mean shifts were 0.32 V off, where 0.25 was allowed and predicting no change gives 0.44. That supports a large change's direction, and not its size. The other quantities are unchecked. No measured shift was compared for Lu. No measured shift was compared for Pm.", "limits": "There is no silicon channel, gate metal or fixed charge, and the layer was put at the interface by hand. The potentials have no explicit long-range electrostatics. PET-MAD's energies favour large dipoles more than r²SCAN's do, so it probably exaggerates differences between layers. The slab's free faces can set its gap. The melt's height is fixed by an assumed volume for each oxide, which the added thickness mostly repeats.", "note": "This is one small glass. Its step scatters from glass to glass by 0.6 to 1.2 V, depending on the layer, so only the mean of many is a prediction. A state's shares are as our DFT code divides it among the atoms, and another division would give other shares.", "caution": "Some of these results are doubtful; see the notes after them.", "zero_of_the_shifts": "The blank only adds HfO₂ to HfO₂, which should shift nothing, yet its vacuum step lies 0.26 ± 0.05 V from that of the stack with no layer, for an unknown cause. So the zero of these shifts is unsure by about that much, and those from the blank were mostly more negative than the measured ones.", "threshold_shift_of_all_cells_V": {"mean": -0.288, "standard_error": 0.068, "cells": 128, "mean_from_the_stack_with_no_layer": -0.024}, "r2SCAN": {"vacuum_step_hafnia_less_silica_eV": -0.992, "slab_gap_eV": 4.248, "highest_filled_state_shares": {"O": 0.89, "Si": 0.0, "Hf": 0.02, "Lu": 0.08, "Pm": 0.0}, "lowest_empty_state_shares": {"O": 0.39, "Si": 0.0, "Hf": 0.6, "Lu": 0.0, "Pm": 0.0}, "threshold_shift_V": -0.359, "largest_force_left_eV_per_angstrom": 0.413, "dopants": {"Lu": {"effective_coordination_number": 5.75, "oxygen_bond_angstrom": 2.215, "share_of_its_oxygens_on_Si": 0.36, "share_of_its_oxygens_on_Hf": 0.75}, "Pm": {"effective_coordination_number": 4.78, "oxygen_bond_angstrom": 2.308, "share_of_its_oxygens_on_Si": 0.2, "share_of_its_oxygens_on_Hf": 0.8}}, "Si_O_Si_bridges": 43, "oxygens_on_one_Si": 10, "O_O_bonds": 0}, "structure_from_the_learned_potentials": {"cell_angstrom": [10.5, 10.5, 29.0], "elements": "O O O O Si O O Si O Si O Si O O O O O Si Si O O Si Si Si O Si O O O Si O O O Si Si O O O Si O Si O O Si O Si O O Si O O O O O Si O O O O O O Si O Si Si O O O Si O O Si O O Hf O O O O O Hf O Hf Hf O O O Hf Hf O Hf Hf O O Hf Hf O O O O O O O O O Hf O O Hf Hf O O O O O O O Hf O O O Hf Hf Hf O Hf Hf O O O Hf O O O Hf O O O Hf O Hf O Hf O O O O O Lu Lu Lu O O Pm Lu O O O Lu O O O Lu Pm", "tags": "11101010110011101010101001111111010100000111000000000001100111001111000111221212221211212222211111112212122121221211212111211122221221122111212211111111111111111111", "positions_angstrom": [[1.873, 3.894, 10.911], [7.838, 8.2, 9.937], [9.921, 2.512, 12.104], [5.884, 2.443, 5.58], [0.701, 1.557, 11.691], [0.564, 1.267, 5.495], [7.423, 2.132, 12.548], [8.22, 1.629, 8.38], [8.832, 5.937, 9.323], [4.654, 5.055, 10.167], [4.979, 0.571, 7.345], [3.121, 4.092, 7.762], [9.523, 7.982, 14.644], [0.743, 9.041, 9.9], [1.666, 6.988, 15.484], [8.508, 2.124, 5.34], [9.717, 8.116, 11.776], [9.2, 8.319, 5.957], [1.667, 7.97, 9.117], [8.0, 7.351, 5.351], [5.633, 0.944, 9.924], [5.835, 0.018, 8.598], [8.113, 7.995, 11.568], [1.862, 1.843, 8.857], [3.276, 1.653, 5.711], [4.575, 7.744, 9.096], [8.478, 1.813, 9.949], [3.449, 4.959, 9.09], [10.236, 5.414, 11.51], [1.326, 5.392, 11.043], [8.021, 4.052, 11.065], [1.354, 6.469, 9.785], [7.012, 6.582, 7.628], [8.77, 5.457, 10.858], [3.934, 6.487, 6.249], [3.174, 8.289, 9.669], [9.583, 1.3, 7.576], [5.411, 6.386, 5.555], [4.66, 1.943, 6.529], [0.157, 7.94, 5.308], [6.974, 6.236, 6.027], [0.085, 0.08, 11.95], [3.293, 1.881, 9.616], [8.462, 2.507, 11.388], [1.915, 0.639, 7.765], [9.534, 1.0, 5.973], [1.792, 3.168, 7.894], [2.84, 7.321, 5.39], [8.152, 7.243, 8.588], [7.395, 0.229, 8.192], [2.162, 9.77, 5.504], [4.149, 7.168, 7.691], [7.429, 4.682, 5.708], [3.195, 5.057, 6.474], [1.643, 8.293, 5.887], [4.452, 2.383, 11.938], [5.318, 6.532, 9.899], [9.048, 9.944, 5.706], [7.467, 2.858, 7.622], [1.598, 8.447, 12.47], [5.479, 3.626, 9.996], [8.099, 8.861, 14.475], [4.41, 3.12, 7.619], [1.981, 0.748, 6.12], [4.68, 2.178, 10.363], [0.829, 1.61, 10.062], [5.566, 8.983, 8.909], [1.868, 1.828, 12.798], [7.337, 3.072, 6.014], [9.196, 7.953, 7.56], [1.437, 8.235, 7.484], [0.526, 9.094, 11.517], [5.464, 8.547, 17.948], [0.324, 8.55, 20.096], [2.098, 0.584, 23.264], [0.345, 6.983, 23.689], [5.791, 0.914, 18.56], [2.101, 9.831, 21.68], [3.54, 0.403, 19.376], [5.599, 9.838, 21.677], [9.097, 0.585, 23.262], [5.598, 7.311, 21.878], [9.312, 9.816, 19.464], [5.598, 0.588, 23.261], [3.93, 3.309, 20.057], [3.849, 5.779, 19.254], [5.598, 2.061, 21.871], [1.888, 1.555, 15.157], [7.349, 8.425, 22.16], [7.349, 4.543, 23.634], [5.598, 5.838, 23.265], [0.35, 3.17, 22.162], [3.849, 4.542, 23.637], [10.233, 5.226, 14.956], [5.557, 4.785, 19.586], [0.094, 2.238, 18.318], [4.604, 3.796, 14.077], [6.301, 5.826, 16.774], [9.046, 3.562, 17.886], [1.98, 3.603, 14.573], [0.348, 4.54, 23.634], [9.099, 7.306, 21.868], [6.868, 2.574, 16.037], [7.351, 6.985, 23.687], [7.388, 8.971, 19.866], [7.349, 3.175, 22.16], [2.098, 7.304, 21.874], [1.378, 5.419, 17.961], [3.847, 8.423, 22.164], [8.868, 4.923, 19.317], [7.348, 9.793, 23.635], [0.347, 9.79, 23.631], [7.323, 3.522, 19.947], [2.098, 2.054, 21.873], [1.148, 10.282, 15.218], [3.817, 8.495, 20.091], [3.846, 6.983, 23.692], [3.968, 1.956, 18.221], [9.099, 2.057, 21.873], [7.136, 4.602, 14.408], [0.236, 3.675, 19.932], [2.221, 4.486, 19.499], [3.848, 3.174, 22.162], [5.52, 4.222, 15.861], [7.122, 6.055, 19.528], [2.074, 9.505, 19.532], [2.098, 5.834, 23.266], [5.598, 4.589, 21.679], [3.848, 1.734, 23.688], [3.85, 9.792, 23.638], [2.964, 3.737, 12.773], [7.347, 1.735, 23.686], [9.096, 9.834, 21.677], [7.248, 7.966, 15.53], [5.39, 9.721, 19.518], [9.099, 4.583, 21.676], [0.348, 1.732, 23.692], [0.685, 0.444, 19.095], [1.499, 5.029, 15.981], [7.504, 8.738, 12.873], [9.098, 5.836, 23.26], [8.858, 1.118, 18.744], [0.349, 8.42, 22.16], [2.1, 4.582, 21.681], [4.404, 5.056, 11.754], [0.337, 2.215, 16.288], [8.985, 6.148, 17.714], [2.068, 8.66, 17.753], [6.115, 3.922, 12.638], [7.256, 2.303, 18.1], [7.395, 7.636, 17.9], [1.996, 5.674, 12.528], [7.81, 6.398, 11.782], [3.764, 7.124, 17.277], [0.457, 8.722, 16.348], [9.226, 8.935, 17.713], [3.604, 5.048, 16.247], [8.318, 10.411, 14.808], [8.32, 5.98, 15.567], [3.46, 1.541, 16.34], [5.348, 3.533, 17.936], [2.107, 2.839, 18.33], [0.598, 6.936, 13.563], [8.614, 2.112, 14.726]]}, "structure_after_r2SCAN": {"cell_angstrom": [10.5, 10.5, 29.0], "elements": "O O O O Si O O Si O Si O Si O O O O O Si Si O O Si Si Si O Si O O O Si O O O Si Si O O O Si O Si O O Si O Si O O Si O O O O O Si O O O O O O Si O Si Si O O O Si O O Si O O Hf O O O O O Hf O Hf Hf O O O Hf Hf O Hf Hf O O Hf Hf O O O O O O O O O Hf O O Hf Hf O O O O O O O Hf O O O Hf Hf Hf O Hf Hf O O O Hf O O O Hf O O O Hf O Hf O Hf O O O O O Lu Lu Lu O O Pm Lu O O O Lu O O O Lu Pm", "tags": "11101010110011101010101001111111010100000111000000000001100111001111000111221212221211212222211111112212122121221211212111211122221221122111212211111111111111111111", "positions_angstrom": [[1.73, 3.956, 10.857], [7.73, 8.221, 9.851], [9.794, 2.566, 12.086], [5.884, 2.443, 5.58], [0.55, 1.611, 11.614], [0.564, 1.267, 5.495], [7.272, 2.216, 12.506], [8.22, 1.629, 8.38], [8.829, 5.945, 9.3], [4.578, 5.092, 10.149], [4.979, 0.571, 7.345], [3.121, 4.092, 7.762], [9.076, 7.943, 14.5], [0.612, 9.072, 9.803], [1.321, 7.365, 15.28], [8.508, 2.124, 5.34], [9.506, 8.23, 11.72], [9.2, 8.319, 5.957], [1.596, 7.993, 9.109], [8.0, 7.351, 5.351], [5.62, 0.98, 9.912], [5.835, 0.018, 8.598], [7.919, 8.014, 11.475], [1.862, 1.843, 8.857], [3.276, 1.653, 5.711], [4.511, 7.766, 9.104], [8.425, 1.821, 9.955], [3.388, 4.984, 9.074], [10.123, 5.489, 11.52], [1.21, 5.454, 11.021], [7.922, 4.085, 11.005], [1.255, 6.503, 9.756], [7.012, 6.582, 7.628], [8.68, 5.481, 10.827], [3.934, 6.487, 6.249], [3.102, 8.297, 9.668], [9.583, 1.3, 7.576], [5.411, 6.386, 5.555], [4.66, 1.943, 6.529], [0.157, 7.94, 5.308], [6.974, 6.236, 6.027], [-0.102, 0.152, 11.808], [3.267, 1.873, 9.633], [8.344, 2.56, 11.365], [1.915, 0.639, 7.765], [9.534, 1.0, 5.973], [1.792, 3.168, 7.894], [2.84, 7.321, 5.39], [8.152, 7.243, 8.588], [7.395, 0.229, 8.192], [2.162, 9.77, 5.504], [4.149, 7.168, 7.691], [7.429, 4.682, 5.708], [3.195, 5.057, 6.474], [1.643, 8.293, 5.887], [4.36, 2.429, 11.934], [5.263, 6.559, 9.901], [9.048, 9.944, 5.706], [7.467, 2.858, 7.622], [1.419, 8.509, 12.337], [5.415, 3.666, 10.006], [7.62, 8.75, 14.323], [4.41, 3.12, 7.619], [1.981, 0.748, 6.12], [4.648, 2.195, 10.379], [0.76, 1.671, 10.003], [5.493, 9.011, 8.929], [1.703, 1.883, 12.729], [7.337, 3.072, 6.014], [9.196, 7.953, 7.56], [1.437, 8.235, 7.484], [0.339, 9.164, 11.406], [4.96, 8.946, 17.578], [-0.209, 9.12, 19.678], [1.534, 1.115, 22.841], [-0.218, 7.514, 23.265], [5.2, 1.336, 18.087], [1.538, 10.362, 21.256], [3.044, 0.961, 19.193], [5.035, 10.369, 21.253], [8.533, 1.116, 22.839], [5.035, 7.842, 21.454], [8.768, 10.347, 19.072], [5.034, 1.119, 22.837], [3.288, 3.786, 19.604], [3.444, 6.297, 18.938], [5.034, 2.592, 21.447], [1.321, 1.714, 14.904], [6.786, 8.956, 21.737], [6.785, 5.073, 23.21], [5.034, 6.368, 22.842], [-0.214, 3.701, 21.739], [3.286, 5.073, 23.213], [10.081, 5.401, 14.904], [5.174, 5.349, 19.068], [-0.449, 2.791, 17.857], [4.346, 3.889, 14.002], [6.099, 5.91, 17.082], [8.522, 4.144, 17.438], [1.741, 3.754, 14.496], [-0.216, 5.071, 23.21], [8.535, 7.837, 21.444], [6.47, 2.876, 15.688], [6.788, 7.516, 23.264], [6.848, 9.524, 19.478], [6.785, 3.706, 21.736], [1.534, 7.834, 21.45], [1.134, 6.228, 17.684], [3.283, 8.954, 21.74], [8.371, 5.396, 19.067], [6.785, 10.324, 23.212], [-0.217, 10.321, 23.207], [6.773, 3.981, 19.558], [1.535, 2.584, 21.449], [0.409, 10.518, 14.8], [3.226, 8.995, 19.642], [3.282, 7.514, 23.269], [3.382, 2.385, 17.904], [8.536, 2.587, 21.449], [6.716, 5.1, 14.322], [-0.252, 4.199, 19.5], [1.749, 5.091, 19.128], [3.284, 3.705, 21.738], [5.194, 4.654, 15.647], [6.707, 6.599, 19.432], [1.52, 10.116, 19.144], [1.534, 6.365, 22.842], [5.034, 5.12, 21.255], [3.284, 2.264, 23.265], [3.286, 10.323, 23.214], [2.784, 3.805, 12.729], [6.783, 2.266, 23.262], [8.532, 10.365, 21.254], [6.785, 7.864, 15.383], [4.843, 10.178, 19.107], [8.535, 5.114, 21.252], [-0.216, 2.263, 23.268], [0.204, 1.111, 18.78], [1.342, 5.3, 15.848], [7.15, 8.708, 12.703], [8.534, 6.367, 22.836], [8.361, 1.641, 18.299], [-0.215, 8.951, 21.736], [1.537, 5.113, 21.257], [4.247, 5.114, 11.711], [-0.348, 2.364, 15.89], [8.734, 6.752, 17.659], [1.536, 9.292, 17.36], [5.936, 4.035, 12.622], [6.704, 2.747, 17.749], [6.913, 8.03, 17.646], [1.851, 5.754, 12.51], [7.676, 6.414, 11.685], [3.11, 7.684, 17.07], [-0.103, 8.98, 16.066], [8.677, 9.422, 17.368], [3.38, 5.674, 15.864], [7.76, 10.286, 14.716], [8.186, 6.002, 15.668], [2.713, 1.54, 16.244], [4.755, 3.864, 17.551], [1.54, 3.677, 17.565], [0.32, 7.051, 13.426], [8.184, 1.858, 14.657]]}, "notes_on_the_results": {"known_limit": "Where our DFT code holds a lanthanide's 4f shell in the core, it uses pslibrary's PAW files with an added f projector. That projector was set by agreement with VASP, so a repeat in VASP isn't wholly independent. "}, "run_times": ["melt and quench of 2 cells with the learned potential PET-MAD, 64 runs (164 atoms): 2,552 to 5,030 s each on 4 vCPUs (AMD EPYC, Intel Xeon).", "r²SCAN relaxation in our DFT code, 128 runs (164 atoms): 147 to 1,136 s each on 16 vCPUs (AMD EPYC, Intel Xeon).", "HSE06 single point in our DFT code, 4 runs (164 atoms): 464 to 1,301 s each on 16 vCPUs (AMD EPYC, Intel Xeon)."]}